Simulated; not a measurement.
{"formula": "LuRu3O9", "space_group": "P2_1/m", "property": "surface energy and band edges", "of": {"face": "(1 0 0)", "termination": "2 O (out of 3 O), with 2 Ru at 1.09 Å, O at 1.38 Å, O (out of 3 O) at 1.80 Å and 2 O at 2.15 Å beneath it as cut"}, "method": {"name": "r²SCAN on a slab", "program": "dft", "known_error": "Magnets with a gap are untested, and on ten faces of other crystals ionisation energies were on average 0.8 eV too low in r²SCAN and 0.4 eV off in HSE06, and up to 1.7 and 1.1 too low."}, "notes": ["The slab was started in the crystal's magnetic order, and no other was tried at the face.", "The band edges are the crystal's own, and leave out the face's states in the gap.", "The moments are sizes, for each element's outermost atoms, however deep those lie. Each is within a sphere whose radius is about 0.4 of its atom's shortest bond, so a change in that bond at the face changes the value by that alone.", "The cut isn't flat, but goes round some atoms.", "The cut breaks 20.8 Ru–O (1.89 to 2.03 Å) bonds per nm², for the two new faces together.", "The slab's atoms weren't shaken in DFT, so any distortion that orders the orbitals at the face may have been missed. In our tests with a U on six faces whose ions have a choice of orbitals, shaking lowered two surface energies, by 12 and 23%.", "The slab is bare and stoichiometric. A learned potential (PET-OMat) chose its cut and starting positions, from which r²SCAN relaxed it, with its middle held. A reconstruction may have been missed.", "The remaining notes are on the crystal's structure and ground state.", "r²SCAN can choose the wrong magnetic order, or give one to a crystal that really has none."], "caution": "Some of these results are doubtful; see the notes after them.", "structure": {"cell": {"a": 5.101, "b": 7.23, "c": 7.981, "beta": 94.18}, "sites": [["Lu", "2e", 0.0343, 0.25, 0.4319], ["Ru", "2a", 0, 0, 0], ["Ru", "4f", 0.4633, 0.0045, 0.6939], ["O", "2e", 0.11, 0.25, 0.9848], ["O", "2e", 0.3237, 0.25, 0.6601], ["O", "2e", 0.4065, 0.25, 0.305], ["O", "4f", 0.1467, 0.5676, 0.7864], ["O", "4f", 0.2552, 0.5437, 0.4694], ["O", "4f", 0.3222, 0.5603, 0.1203]], "relaxed_in": "r²SCAN", "starting_structure": "a guess, made by putting other elements into another crystal's structure, and relaxing or resizing it with learned potentials", "slab": {"atoms": 208, "thickness_A": 20.3, "surface_cell": {"a": 7.23, "b": 15.96, "gamma": 90.0}}}, "values": {"surface_energy_J_per_m2": 1.35, "ionisation_energy_eV": 5.82, "electron_affinity_eV": 5.43, "gap_at_face_eV": 0.14, "filled_surface_states_above_valence_top_eV": 0.26, "tensile_surface_stress_averaged_over_directions_N_per_m": -0.5, "outer_atoms_move_out_from_slab_middle_A": {"O": 0.29}, "moment_within_spheres_of_topmost_atoms_μB": {"Ru": 0.0}, "their_moment_within_spheres_in_the_crystal_μB": {"Ru": 1.18}}, "ground_state": {"method": "r²SCAN", "program": "dft", "energy_above_hull_meV_per_atom": 0, "magnetic_order": "antiferromagnetic"}, "notes_on_the_results": {"notes": ["Relaxing forms new Ru–O bonds of 1.93 Å in place of severed ones.", "It moves O atoms by up to 1.7 Å, so the values are of a face that has rearranged, and may no longer end as it was cut.", "HSE06 wasn't run on this slab, and so gives no band edges, but it gives the crystal a gap of 1.44 eV.", "The remaining notes are on the crystal's structure and ground state.", "Without a U, the gap in r²SCAN of a compound with moments on an open d shell can be several times too narrow.", "The ground state leaves out spin–orbit coupling, which is strong on Ru, and can change or remove the moments, and with them the order and any gap."]}, "run_times": {"this_property": ["The learned potential PET-OMat, first guess at the structure, which DFT may not use (52 atoms): 11 s on 4 vCPUs (AMD EPYC).", "The learned potential PET-OMat, screening and relaxations of candidate slabs, 6 runs: from 9 s (at most 96 atoms) to 14 min (at most 200 atoms, 11 faces) on 16 vCPUs, summing to 28 min.", "r²SCAN single point, 20 runs (spin-polarised): from 20 s (52 atoms, 60 k-points) to 17 min (156 atoms, 12 k-points, cell with vacuum) on 16 vCPUs, summing to 87 min.", "r²SCAN single point, 5 runs (spin-polarised, cell with vacuum): from 14 min to 35 min (both of those: 156 atoms, 44 k-points) on 32 vCPUs (Intel Xeon), summing to 2.0 h.", "r²SCAN relaxation in a fixed cell, 9 runs (spin-polarised, cell with vacuum): from 4.3 min (104 atoms, 20 k-points, 6 steps) to 13 min (156 atoms, 10 k-points, 6 steps) on 16 vCPUs, summing to 68 min.", "r²SCAN relaxation in a fixed cell, 3 runs (spin-polarised, cell with vacuum): from 9.0 min (208 atoms, 8 k-points, 5 steps) to 32 min (156 atoms, 24 k-points, 7 steps) on 32 vCPUs (Intel Xeon), summing to 54 min.", "HSE06 single point with band energies (52 atoms, 18 k-points, bands at 7 k-points, spin-polarised): 2.0 min on 32 vCPUs (AMD EPYC).", "r²SCAN single point with band energies, 5 runs (spin-polarised): from 8 s (52 atoms, 18 k-points, bands at 1 k-point) to 31 min (208 atoms, 8 k-points, bands at 14 k-points, cell with vacuum) on 16 vCPUs, summing to 58 min.", "r²SCAN single point with band energies (156 atoms, 44 k-points, bands at 22 k-points, spin-polarised, cell with vacuum): 28 min on 32 vCPUs (Intel Xeon).", "HSE06 single point, 2 runs (52 atoms, 12 k-points, spin-polarised, cell with vacuum): 9.0 to 9.9 min each on 16 vCPUs (Intel Xeon).", "HSE06 single point, 2 runs (104 atoms, 8 k-points, spin-polarised, cell with vacuum): 17 to 23 min each on 32 vCPUs (Intel Xeon).", "Together these used 198 vCPU-hours.", "These runs were for 5 cuts of its faces together."]}}